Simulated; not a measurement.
{"formula": "Ni2Ge3S3", "space_group": "R-3", "property": "magnetic ground state among collinear orders", "method": {"name": "r²SCAN", "program": "dft", "known_error": "On metals of V to Ni other than oxides and halides in our tests, it told rightly whether a magnet has a net moment or is an antiferromagnet in 82 of 96, made strong magnets' net moments 14% too large on average, and gave moments to 13 of 22 that have no magnetic order. Its competing phases and elements may have used any of our builds. Put on one zero, their energies agreed within 0.13 meV per atom in nine of ten, but about one magnetic run in fifty ended in another state."}, "notes": ["The moments are spins alone, and a site's is that within a sphere whose radius is about 0.4 of its atom's shortest bond.", "A label such as Ni1 counts that element's sites, in the structure's order.", "Moments that are too large can reverse the polarisation's sign, as they do in iron.", "In our tests r²SCAN made most magnetic metals' net moments too large, a few by over half. A weak moment can be several times too large, and even a large one may not be real."], "caution": "Some of these results are doubtful; see the notes after them.", "structure": {"cell": {"a": 11.553, "c": 14.165}, "sites": [["Ni", "6c", 0, 0, 0.2454], ["Ni", "18f", 0.0002, 0.4994, 0.7557], ["Ge", "18f", 0.0152, 0.8353, 0.337], ["Ge", "18f", 0.0545, 0.4547, 0.6025], ["S", "18f", 0.0238, 0.8383, 0.8341], ["S", "18f", 0.0524, 0.4542, 0.0969]], "relaxed_in": "r²SCAN", "starting_structure": "a calculated one from the Alexandria database"}, "values": {"magnetic_order": "ferromagnetic", "kind_of_order_is_decided_in_this_method": true, "net_moment_μB_per_formula_unit": 1.48, "magnetisation_T": 0.13, "site_moments_μB": {"Ni1": 0.6, "Ni2": 0.58, "S1": 0.08, "S2": 0.08}, "spin_polarisation_at_fermi_level_percent": -46, "list_of_orders": [{"order": "parallel spins", "energy_meV_per_magnetic_atom": 0}, {"order": "spins opposed in all of the Ni2–Ni2 pairs at 4.00 Å, all of the Ni1–Ni2 pairs at 4.00 Å and none of the Ni1–Ni1 pairs at 6.95 Å", "energy_meV_per_magnetic_atom": 7.3}, {"order": "spins opposed in none of the Ni2–Ni2 pairs at 4.00 Å, 1/3 of the Ni1–Ni2 pairs at 4.00 Å and all of the Ni1–Ni1 pairs at 6.95 Å", "energy_meV_per_magnetic_atom": 8.5}]}, "ground_state": {"method": "r²SCAN", "program": "dft", "energy_above_hull_meV_per_atom": 61}, "notes_on_the_results": {"notes": ["By their coarse meshes of k-points, the list's energies can be several meV off.", "The polarisation is averaged over about 0.1 eV, and is negative since it favours the minority spin.", "This is the lowest state found from 12 collinear starts. The list's distances and energies, per Ni, are from rougher runs with fewer k-points, on the structure relaxed from parallel spins. With the full k-points, and relaxed only where that promised a gain, the best other state lies 5.8 meV per Ni higher. The best other state turns over less often than the simplest orders do, as with two layers up and two down, or unevenly, as with one spin in four. Against parallel spins, the lowest of the simplest lies at +21 meV per Ni with the full k-points. The list leaves out further states, from +9.3 up.", "It isn't a half-metal: the minority spin has a gap of 0.52 eV, but the Fermi level lies 0.13 eV above it."]}}